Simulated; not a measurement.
{"formula": "Ba4Au2AsP", "space_group": "P2/m", "property": "refractive index and optical absorption", "method": {"name": "r²SCAN+rVV10 by independent particles, moved to HSE06's gap, without excitons, local fields, phonons or spin–orbit coupling", "program": "dft", "known_error": "In our tests on 54 crystals with direct gaps over 1.2 eV, it missed the refractive index measured below the gap by 3% on average, while Abbe numbers were about a quarter too high, and absorption near the edge was often only half the measured."}, "notes": ["If p, d or f levels of Au form a band edge, spin–orbit coupling mixes them, which can brighten a weak or forbidden transition, though not one that parity forbids.", "The onsets share the error of HSE06's gap. In our tests on 150 semiconductors to which it gave 1 to 4 eV, HSE06 missed the measured gap by 0.3 eV on average, and was up to about 1 eV too narrow in ionic ones.", "Coordinates of k are in the reciprocal axes of the conventional cell.", "The remaining notes are on the crystal's structure and ground state.", "With spin–orbit coupling a gap in r²SCAN+rVV10 is usually too narrow, so it needn't be nearer the real one than the gap without."], "caution": "Some of these results are doubtful; see the notes after them.", "values": {"refractive_index_at_long_wavelengths": 3.14, "electronic_permittivity": 9.83, "refractive_index_at_589_nm": 4.21, "refractive_index_at_589_nm_by_polarisation": {"perpendicular to the bc plane": 4.24, "along c": 4.22, "along b": 4.27}, "birefringence_at_long_wavelengths": 0.187, "birefringence_at_589_nm": 0.046, "abbe_number": null, "onset_of_direct_absorption_at_1_per_μm_eV": 1.13, "onset_above_band_gap_eV": 0.08, "onset_of_direct_absorption_at_10_per_μm_eV": 1.74, "direct_absorption_at_589_nm_per_μm": 27, "efficiency_of_an_ideal_solar_cell_0.5_μm_thick_by_direct_absorption_percent": 30.1}, "structure": {"cell": {"a": 7.964, "b": 4.74, "c": 8.211, "beta": 110.1}, "sites": [["Ba", "2m", 0.2737, 0, 0.7541], ["Ba", "2n", 0.2749, 0.5, 0.2619], ["Au", "1a", 0, 0, 0], ["Au", "1f", 0, 0.5, 0.5], ["As", "1e", 0.5, 0.5, 0], ["P", "1g", 0.5, 0, 0.5]], "relaxed_in": "r²SCAN+rVV10", "starting_structure": "a calculated one from the Alexandria database"}, "ground_state": {"method": "r²SCAN+rVV10", "program": "dft", "energy_above_hull_meV_per_atom": 90, "magnetic_order": "none"}, "notes_on_the_results": {"notes": ["Every transition is moved up by 0.32 eV, which makes the least direct gap 1.08 eV, as in HSE06. The band gap in HSE06 is 1.05 eV, and without phonons nothing is absorbed between the two.", "The transition across r²SCAN+rVV10's least direct gap, at the zone-boundary point k = (0.5, 0, 0), is weak: its Kane energy 2|p|²/m is 0.15 eV, as a mean over polarisations. The first transition at that point whose mean Kane energy is 1 eV or more lies 0.64 eV higher.", "The polarisations' onsets lie close together: their spread, from where one reaches 1 per μm to where all do, is 0.05 eV.", "Up to 8 eV, the mean ε₂, smoothed, has peaks of 16 at 2.4 eV, 5.6 at 4.3 eV and 6.3 at 6.6 eV.", "Light of 589 nm lies above the direct gap, so the index there is the real part of a complex one, which we haven't tested and which can change fast with the wavelength. The mean index doesn't rise from 656 nm to 486, where it is 3.98 and 3.16, so it has no Abbe number.", "Sunlight (AM1.5G) offers 45.5 mA/cm² above the band gap of 1.05 eV, of which a film 500 nm thick on a mirror, with no reflection at its front, absorbs 43.0. With only the radiative loss of a perfect absorber with that gap, a film's efficiency would be 30.1%.", "Spin–orbit coupling, which is left out, narrows the least direct gap by 0.12 eV, and may move the onsets by as much.", "The remaining notes are on the crystal's structure and ground state.", "At its size, the gap in r²SCAN+rVV10 is typically 20 to 40% too narrow, by our tests, and can be under half the real one."]}, "run_times": {"this_property": ["HSE06 single point with band energies (8 atoms, 54 k-points, bands at 8 k-points): 31 s on 16 vCPUs (AMD EPYC).", "r²SCAN+rVV10 single point with independent-particle optics, 2 runs (8 atoms, 120 k-points): 48 s (1 k-point for the optics, 35 empty bands) and 17 min (70 empty bands) on 4 vCPUs (AMD EPYC).", "Together these used 78 vCPU-minutes."]}}